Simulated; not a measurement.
{"formula": "Y2MgRhO6", "space_group": "P2_1/c", "property": "infrared spectrum", "method": {"name": "PBEsol+U (U = 3.5 eV on Rh), from the harmonic vibrations at Γ and the Born charges", "program": "dft", "known_error": "In our tests of r²SCAN on 200 measured infrared and Raman lines of 41 crystals, half of the frequencies were within 1.6% and nine in ten within 7%, soft ones worst, but no intensity was compared with a measurement; none of those tests was on a magnet or was in PBEsol+U."}, "notes": ["By symmetry, the optical modes are 12Ag + 12Bg, seen in Raman spectra alone; and 17Au + 16Bu, seen in infrared spectra alone.", "Only a few kinds of bond are examined in naming a mode's motion, so it may also stretch others.", "The lines are at their harmonic, transverse frequencies. Stability away from Γ wasn't calculated. Intensities are areas, averaged over directions and for a mole of the formula as it's written. A relative one has the largest as 100, and is null where symmetry forbids the line. Brackets give the direction of the field that is absorbed. Only the main shares of the kinetic energy are given.", "The remaining notes are on the crystal's structure and ground state.", "r²SCAN can choose the wrong magnetic order, or give one to a crystal that really has none."], "caution": "Some of these results are doubtful; see the notes after them.", "structure": {"cell": {"a": 5.295, "b": 5.64, "c": 9.279, "beta": 125.14}, "sites": [["Y", "4e", 0.2703, 0.0728, 0.7474], ["Mg", "2a", 0, 0, 0], ["Rh", "2d", 0.5, 0, 0.5], ["O", "4e", 0.1378, 0.0404, 0.2537], ["O", "4e", 0.2491, 0.6952, 0.0597], ["O", "4e", 0.3773, 0.2015, 0.0598]], "relaxed_in": "r²SCAN", "starting_structure": "a calculated one from the Open Quantum Materials Database"}, "values": {"infrared_active_lines": 33, "strongest_line_cm-1": 566, "its_intensity_km_per_mol": 1042, "total_intensity_km_per_mol": 8614, "highest_polar_longitudinal_frequency_cm-1": 663, "lines": [{"frequency_cm-1": 87, "symmetry": "Au (∥ b)", "relative_intensity": 0, "raman_active": false, "kinetic_energy": "Y 58%, O 22%, Rh 18%"}, {"frequency_cm-1": 131, "symmetry": "Bg", "relative_intensity": null, "raman_active": true, "kinetic_energy": "Y 90%"}, {"frequency_cm-1": 140, "symmetry": "Ag", "relative_intensity": null, "raman_active": true, "kinetic_energy": "Y 93%"}, {"frequency_cm-1": 141, "symmetry": "Bg", "relative_intensity": null, "raman_active": true, "kinetic_energy": "Y 63%, O 37%"}, {"frequency_cm-1": 145, "symmetry": "Au (∥ b)", "relative_intensity": 0, "raman_active": false, "kinetic_energy": "Y 82%"}, {"frequency_cm-1": 145, "symmetry": "Bu (⊥ b)", "relative_intensity": 14, "raman_active": false, "kinetic_energy": "Rh 42%, Y 33%, O 25%"}, {"frequency_cm-1": 151, "symmetry": "Ag", "relative_intensity": null, "raman_active": true, "kinetic_energy": "Y 85%"}, {"frequency_cm-1": 164, "symmetry": "Ag", "relative_intensity": null, "raman_active": true, "kinetic_energy": "Y 78%, O 22%"}, {"frequency_cm-1": 179, "symmetry": "Au (∥ b)", "relative_intensity": 1, "raman_active": false, "kinetic_energy": "Y 35%, Rh 34%, O 19%"}, {"frequency_cm-1": 181, "symmetry": "Bu (⊥ b)", "relative_intensity": 32, "raman_active": false, "kinetic_energy": "Y 67%, O 21%"}, {"frequency_cm-1": 186, "symmetry": "Bu (⊥ b)", "relative_intensity": 8, "raman_active": false, "kinetic_energy": "Rh 41%, Y 30%, Mg 16%"}, {"frequency_cm-1": 192, "symmetry": "Bu (⊥ b)", "relative_intensity": 48, "raman_active": false, "kinetic_energy": "Y 51%, Rh 25%, O 22%"}, {"frequency_cm-1": 198, "symmetry": "Au (∥ b)", "relative_intensity": 4, "raman_active": false, "kinetic_energy": "Rh 70%, O 20%"}, {"frequency_cm-1": 209, "symmetry": "Bg", "relative_intensity": null, "raman_active": true, "kinetic_energy": "Y 96%"}, {"frequency_cm-1": 224, "symmetry": "Au (∥ b)", "relative_intensity": 31, "raman_active": false, "kinetic_energy": "Y 49%, Rh 34%"}, {"frequency_cm-1": 252, "symmetry": "Bg", "relative_intensity": null, "raman_active": true, "kinetic_energy": "O 74%, Y 26%"}, {"frequency_cm-1": 263, "symmetry": "Au (∥ b)", "relative_intensity": 0, "raman_active": false, "kinetic_energy": "O 85%"}, {"frequency_cm-1": 265, "symmetry": "Ag", "relative_intensity": null, "raman_active": true, "kinetic_energy": "O 80%, Y 20%"}, {"frequency_cm-1": 283, "symmetry": "Ag", "relative_intensity": null, "raman_active": true, "kinetic_energy": "O 85%"}, {"frequency_cm-1": 289, "symmetry": "Au (∥ b)", "relative_intensity": 42, "raman_active": false, "kinetic_energy": "Mg 51%, O 41%"}, {"frequency_cm-1": 297, "symmetry": "Bg", "relative_intensity": null, "raman_active": true, "kinetic_energy": "O 96%"}, {"frequency_cm-1": 308, "symmetry": "Bu (⊥ b)", "relative_intensity": 14, "raman_active": false, "kinetic_energy": "O 83%"}, {"frequency_cm-1": 312, "symmetry": "Au (∥ b)", "relative_intensity": 0, "raman_active": false, "kinetic_energy": "O 81%, Mg 16%"}, {"frequency_cm-1": 315, "symmetry": "Ag", "relative_intensity": null, "raman_active": true, "kinetic_energy": "O 99%"}, {"frequency_cm-1": 319, "symmetry": "Bu (⊥ b)", "relative_intensity": 39, "raman_active": false, "kinetic_energy": "O 54%, Mg 25%, Rh 17%"}, {"frequency_cm-1": 329, "symmetry": "Bu (⊥ b)", "relative_intensity": 0, "raman_active": false, "kinetic_energy": "Mg 61%, Rh 21%"}, {"frequency_cm-1": 339, "symmetry": "Bg", "relative_intensity": null, "raman_active": true, "kinetic_energy": "O 93%"}, {"frequency_cm-1": 348, "symmetry": "Bu (⊥ b)", "relative_intensity": 8, "raman_active": false, "kinetic_energy": "O 60%, Mg 20%"}, {"frequency_cm-1": 359, "symmetry": "Au (∥ b)", "relative_intensity": 0, "raman_active": false, "kinetic_energy": "Mg 52%, O 25%, Rh 21%"}, {"frequency_cm-1": 361, "symmetry": "Bu (⊥ b)", "relative_intensity": 29, "raman_active": false, "kinetic_energy": "Mg 73%, O 18%"}, {"frequency_cm-1": 368, "symmetry": "Au (∥ b)", "relative_intensity": 10, "raman_active": false, "kinetic_energy": "Mg 57%, O 27%"}, {"frequency_cm-1": 396, "symmetry": "Au (∥ b)", "relative_intensity": 68, "raman_active": false, "kinetic_energy": "O 48%, Mg 44%"}, {"frequency_cm-1": 397, "symmetry": "Bg", "relative_intensity": null, "raman_active": true, "kinetic_energy": "O 92%"}, {"frequency_cm-1": 403, "symmetry": "Ag", "relative_intensity": null, "raman_active": true, "kinetic_energy": "O 96%"}, {"frequency_cm-1": 418, "symmetry": "Au (∥ b)", "relative_intensity": 18, "raman_active": false, "kinetic_energy": "O 77%"}, {"frequency_cm-1": 423, "symmetry": "Ag", "relative_intensity": null, "raman_active": true, "kinetic_energy": "O 98%"}, {"frequency_cm-1": 428, "symmetry": "Bu (⊥ b)", "relative_intensity": 5, "raman_active": false, "kinetic_energy": "Mg 64%, O 23%", "motion": "stretches Mg–O"}, {"frequency_cm-1": 434, "symmetry": "Bu (⊥ b)", "relative_intensity": 67, "raman_active": false, "kinetic_energy": "O 83%"}, {"frequency_cm-1": 446, "symmetry": "Ag", "relative_intensity": null, "raman_active": true, "kinetic_energy": "O 99%"}, {"frequency_cm-1": 453, "symmetry": "Bg", "relative_intensity": null, "raman_active": true, "kinetic_energy": "O 97%"}, {"frequency_cm-1": 467, "symmetry": "Au (∥ b)", "relative_intensity": 12, "raman_active": false, "kinetic_energy": "O 87%"}, {"frequency_cm-1": 468, "symmetry": "Bu (⊥ b)", "relative_intensity": 99, "raman_active": false, "kinetic_energy": "O 77%"}, {"frequency_cm-1": 493, "symmetry": "Au (∥ b)", "relative_intensity": 5, "raman_active": false, "kinetic_energy": "O 76%, Mg 21%", "motion": "stretches Mg–O"}, {"frequency_cm-1": 495, "symmetry": "Bg", "relative_intensity": null, "raman_active": true, "kinetic_energy": "O 100%"}, {"frequency_cm-1": 505, "symmetry": "Bu (⊥ b)", "relative_intensity": 2, "raman_active": false, "kinetic_energy": "O 98%"}, {"frequency_cm-1": 538, "symmetry": "Ag", "relative_intensity": null, "raman_active": true, "kinetic_energy": "O 100%", "motion": "stretches Rh–O"}, {"frequency_cm-1": 542, "symmetry": "Ag", "relative_intensity": null, "raman_active": true, "kinetic_energy": "O 100%", "motion": "stretches Rh–O"}, {"frequency_cm-1": 549, "symmetry": "Bg", "relative_intensity": null, "raman_active": true, "kinetic_energy": "O 100%", "motion": "stretches Rh–O"}, {"frequency_cm-1": 558, "symmetry": "Bu (⊥ b)", "relative_intensity": 12, "raman_active": false, "kinetic_energy": "O 88%", "motion": "stretches Rh–O"}, {"frequency_cm-1": 566, "symmetry": "Au (∥ b)", "relative_intensity": 100, "raman_active": false, "kinetic_energy": "O 85%", "motion": "stretches Rh–O"}, {"frequency_cm-1": 582, "symmetry": "Bu (⊥ b)", "relative_intensity": 93, "raman_active": false, "kinetic_energy": "O 87%", "motion": "stretches Rh–O"}, {"frequency_cm-1": 585, "symmetry": "Bu (⊥ b)", "relative_intensity": 52, "raman_active": false, "kinetic_energy": "O 85%", "motion": "stretches Rh–O and Mg–O"}, {"frequency_cm-1": 585, "symmetry": "Au (∥ b)", "relative_intensity": 0, "raman_active": false, "kinetic_energy": "O 85%", "motion": "stretches Rh–O"}, {"frequency_cm-1": 612, "symmetry": "Bg", "relative_intensity": null, "raman_active": true, "kinetic_energy": "O 99%", "motion": "stretches Rh–O"}, {"frequency_cm-1": 614, "symmetry": "Au (∥ b)", "relative_intensity": 11, "raman_active": false, "kinetic_energy": "O 84%", "motion": "stretches Rh–O"}, {"frequency_cm-1": 626, "symmetry": "Bg", "relative_intensity": null, "raman_active": true, "kinetic_energy": "O 99%", "motion": "stretches Rh–O and Mg–O"}, {"frequency_cm-1": 654, "symmetry": "Ag", "relative_intensity": null, "raman_active": true, "kinetic_energy": "O 100%", "motion": "stretches Rh–O"}]}, "ground_state": {"method": "r²SCAN", "program": "dft", "energy_above_hull_meV_per_atom": 20, "magnetic_order": "antiferromagnetic"}, "notes_on_the_results": {"notes": ["In r²SCAN the gap is under 0.3 eV, so the crystal was relaxed again in PBEsol+U, with a U of 3.5 eV on Rh. These results are for that crystal, and the structure that is given is the one from which it began. The new cell is 1.0% smaller, and its gap on the k-mesh is 0.66 eV.", "The second strongest line, at 468 cm⁻¹, is 99% as strong as the strongest, so a small error could make them change places.", "The Born charges, as means over directions and each element's atoms, are 3.92 for Y, 2.55 for Mg, 3.53 for Rh and −2.32 for O. A line's dipole needn't follow from the mean Born charges, since their principal values run from 1.98 to 4.53 for Rh and from −3.56 to −1.64 for O.", "The remaining notes are on the crystal's structure and ground state.", "Without a U, the gap in r²SCAN of a compound with moments on an open d shell can be several times too narrow.", "The ground state leaves out spin–orbit coupling, which is strong on Rh, and can change or remove the moments, and with them the order and any gap."]}, "run_times": {"this_property": ["PBEsol+U single point, 4 runs (40 atoms, spin-polarised): from 11 s (24 k-points) to 45 s (96 k-points) on 16 vCPUs (AMD EPYC), summing to 1.7 min.", "PBEsol+U search for the lowest filling of the orbitals (40 atoms, 9 k-points, spin-polarised, light settings): 7.6 min on 4 vCPUs (Intel Xeon).", "PBEsol+U relaxation (40 atoms, 48 k-points, spin-polarised, 6 steps): 64 s on 16 vCPUs (Intel Xeon).", "PBEsol+U single point with band energies, 2 runs (40 atoms, 96 k-points, spin-polarised): 31 s (bands at 9 k-points) and 68 s (bands at 115 k-points) on 16 vCPUs (AMD EPYC).", "PBEsol+U DFPT Γ-point phonons, permittivity and Born charges with their ground state (40 atoms, 96 k-points, further k-points of its own for the field's response, spin-polarised): 35 min on 16 vCPUs (Intel Xeon).", "Together these used 11 vCPU-hours."]}}